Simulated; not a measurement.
{"material": "amorphous SiO₂/largely crystalline HfO₂ with an oxide layer of 50% Ba and 50% Y, at 3.6×10¹⁴ cations/cm²", "family": "thinner and thicker dipole layers between amorphous silica and largely crystalline hafnia", "design": {"dopant": "Y", "codopant": "Ba", "share": 50, "cations": 4}, "added_cations_1e14_per_cm2": {"Ba": 1.81, "Y": 1.81}, "method": "Learned potentials made this structure. NEP89 quenched the two films, and PET-MAD relaxed them, and then, with every mass set to 25 u, melted the middle of the stack at 5000 K, held it at 3200 K for 4.5 ps, cooled it to 1400 K in 9 ps and then to 100 K, and relaxed it. r²SCAN at 500 eV (PAW, Γ point, dipole correction) then relaxed it for up to 12 steps, towards 0.12 eV/Å. Atoms tagged 0 stayed where the potentials put them, and those tagged 2 moved as one body. The undoped stacks' and crystalline oxides' values were calculated beforehand in the DFT code, with the same PAW files. A threshold shift is the vacuum step of a blank, which is the same stack with a layer of HfO₂, less this stack's. The blank's layer has as many cations as this one. What HSE06 adds to the blank is taken from a blank with eight. No cell was tested for whether bonds still join the silica to the hafnia.", "check_against_measurements": "At this dose the method failed its check. With La, Al and Y, mean shifts from the blank were 0.165 V off, where predicting no shift gives 0.166, though the three came out in the measured order. From the stack with no layer, which wasn't the check's zero, they were 0.05 V off. The measured values were interpolated or scaled from other doses, and the other elements and quantities are unchecked at this one. No measured shift was compared for Ba. Measured with Y alone, in other stacks: −0.14 V for 0.1 nm of its oxide, and −0.22 V for 0.7 nm (Zheng et al., IEEE Transactions on Electron Devices, 2022).", "limits": "There is no silicon channel, gate metal or fixed charge, and the layer was put at the interface by hand. The potentials have no explicit long-range electrostatics. PET-MAD's energies favour large dipoles more than r²SCAN's do, so it probably exaggerates differences between layers. The slab's free faces can set its gap. The melt's height is fixed by an assumed volume for each oxide, which the added thickness mostly repeats.", "note": "This is one small glass. Its step scatters from glass to glass by 0.6 to 1.2 V, depending on the layer, so only the mean of many is a prediction. A state's shares are as the DFT code divides it among the atoms, and another division would give other shares.", "zero_of_the_shifts": "The blank only adds HfO₂ to HfO₂, which should shift nothing, yet its vacuum step lies 0.21 ± 0.05 V from that of the stack with no layer, for an unknown cause. So the zero of these shifts is unsure by about that much, and those from the blank were mostly more negative than the measured ones.", "threshold_shift_of_all_cells_V": {"mean": -0.535, "standard_error": 0.074, "cells": 128, "mean_from_the_stack_with_no_layer": -0.322}, "r2SCAN": {"vacuum_step_hafnia_less_silica_eV": -0.424, "slab_gap_eV": 3.779, "highest_filled_state_shares": {"O": 0.96, "Si": 0.0, "Hf": 0.04, "Ba": 0.0, "Y": 0.0}, "lowest_empty_state_shares": {"O": 0.48, "Si": 0.02, "Hf": 0.47, "Ba": 0.01, "Y": 0.01}, "threshold_shift_V": -0.987, "largest_force_left_eV_per_angstrom": 0.114, "dopants": {"Ba": {"effective_coordination_number": 6.58, "oxygen_bond_angstrom": 2.776, "share_of_its_oxygens_on_Si": 0.57, "share_of_its_oxygens_on_Hf": 0.64}, "Y": {"effective_coordination_number": 5.38, "oxygen_bond_angstrom": 2.252, "share_of_its_oxygens_on_Si": 0.4, "share_of_its_oxygens_on_Hf": 0.6}}, "Si_O_Si_bridges": 43, "oxygens_on_one_Si": 11, "O_O_bonds": 0}, "structure_from_the_learned_potentials": {"cell_angstrom": [10.5, 10.5, 28.0], "elements": "O Si O Si O O Si Si O Si O Si O O O O Si O O O O Si Si O O O Si O O O O O Si O O O O Si O O O O Si O O Si Si Si O O O Si O O Si O O O O O O Si Si O O O O O Si Si Si Si O Hf O O Hf O O O Hf Hf O O O Hf O Hf O Hf O O Hf O O O O Hf O O O O O Hf Hf O O Hf Hf O O Hf Hf O Hf O O Hf O O O O O O O O Hf O Hf O Hf O O O O O O Hf O O O Hf Hf Hf O Ba O Y Y O O O Ba", "tags": "001110000111110001010111100110010101011101101011111100110110000000000011112222222112121111212222121111112121222222222121111222211122121211112111111111111", "positions_angstrom": [[10.264, 2.8, 5.409], [2.263, 7.018, 6.953], [5.451, 9.186, 16.097], [8.053, 2.021, 10.914], [4.053, 7.541, 10.792], [3.798, 2.827, 8.198], [10.419, 5.594, 7.449], [8.931, 3.667, 5.918], [3.517, 6.931, 5.95], [3.852, 6.244, 11.819], [4.64, 1.02, 10.064], [4.194, 2.563, 9.809], [6.268, 5.225, 17.17], [6.183, 9.485, 10.859], [2.628, 7.058, 8.534], [5.298, 7.05, 7.774], [6.586, 6.3, 8.366], [6.944, 2.968, 11.619], [7.691, 7.498, 8.431], [9.046, 6.839, 10.74], [1.378, 5.684, 6.77], [9.778, 0.117, 12.322], [7.028, 9.216, 12.22], [9.153, 2.708, 9.962], [0.297, 0.156, 11.03], [4.754, 1.205, 6.257], [3.985, 2.627, 6.594], [8.898, 1.51, 12.232], [0.116, 10.27, 13.641], [5.816, 10.239, 8.228], [1.142, 0.468, 6.039], [3.659, 6.633, 13.361], [9.658, 3.0, 8.479], [4.581, 2.393, 13.587], [2.437, 2.69, 6.046], [1.962, 1.88, 13.622], [10.167, 6.987, 8.225], [8.184, 6.538, 12.097], [5.444, 3.556, 9.828], [6.492, 9.933, 13.522], [7.506, 3.908, 5.132], [1.428, 8.378, 10.511], [5.968, 0.15, 9.769], [3.308, 9.922, 7.349], [7.348, 0.983, 9.928], [5.055, 7.336, 6.187], [0.46, 9.552, 9.869], [9.055, 7.548, 9.268], [6.498, 5.749, 9.853], [2.626, 4.191, 13.465], [9.458, 9.066, 9.548], [6.214, 4.512, 10.917], [1.452, 8.335, 6.445], [1.031, 9.946, 8.446], [2.576, 7.291, 10.104], [3.221, 2.767, 11.167], [5.306, 8.948, 5.963], [2.338, 5.974, 11.094], [6.97, 7.59, 12.405], [5.923, 6.235, 5.321], [10.247, 4.506, 8.631], [1.723, 9.815, 7.024], [6.281, 4.722, 5.893], [6.855, 5.044, 7.382], [4.933, 3.802, 5.965], [8.547, 2.899, 7.301], [9.44, 5.187, 6.228], [0.447, 2.175, 7.894], [0.943, 2.064, 6.324], [4.836, 10.209, 6.922], [3.189, 2.711, 12.838], [7.537, 4.488, 17.862], [0.646, 1.801, 15.909], [10.458, 6.013, 17.28], [0.653, 6.417, 22.805], [0.648, 8.859, 22.867], [9.402, 2.471, 22.444], [2.399, 6.466, 20.846], [4.148, 6.416, 22.803], [2.4, 1.219, 20.862], [2.399, 7.712, 22.435], [1.19, 3.498, 14.922], [0.624, 10.312, 19.175], [9.399, 9.191, 21.053], [7.012, 7.879, 18.094], [5.902, 2.471, 22.444], [4.38, 0.087, 19.235], [2.723, 4.094, 18.158], [0.809, 5.47, 15.603], [2.38, 0.9, 18.716], [5.896, 6.47, 20.846], [8.654, 9.46, 12.106], [0.652, 5.054, 21.328], [2.4, 3.937, 21.047], [7.65, 8.859, 22.868], [0.65, 3.616, 22.863], [7.505, 10.312, 19.178], [9.4, 7.715, 22.437], [4.015, 2.561, 18.651], [8.948, 4.66, 17.055], [3.507, 10.192, 14.673], [9.676, 3.42, 14.703], [4.156, 5.173, 19.167], [9.369, 9.596, 18.471], [4.15, 10.306, 21.344], [9.137, 0.284, 16.951], [9.402, 6.467, 20.85], [4.147, 5.128, 14.736], [7.651, 10.307, 21.347], [5.901, 3.942, 21.049], [7.651, 1.174, 22.821], [2.4, 2.469, 22.445], [0.65, 10.306, 21.345], [9.404, 3.937, 21.045], [7.653, 5.053, 21.326], [0.653, 1.172, 22.821], [4.148, 8.857, 22.865], [5.8, 1.858, 18.87], [4.151, 1.171, 22.82], [2.544, 10.368, 17.036], [1.116, 5.295, 18.642], [9.83, 7.858, 17.593], [7.483, 5.254, 19.263], [5.901, 9.195, 21.057], [7.654, 3.616, 22.859], [5.9, 1.223, 20.862], [5.899, 7.713, 22.435], [2.964, 3.947, 16.139], [5.813, 9.475, 18.087], [9.013, 6.339, 13.455], [4.15, 5.053, 21.328], [2.399, 9.192, 21.054], [7.485, 2.858, 17.99], [9.401, 1.218, 20.864], [7.474, 2.032, 15.138], [7.648, 6.419, 22.799], [6.072, 4.943, 14.499], [9.0, 2.159, 16.32], [1.612, 8.608, 15.38], [1.476, 2.579, 18.356], [4.149, 3.614, 22.861], [3.48, 8.594, 16.198], [1.606, 0.154, 15.024], [5.653, 6.475, 18.715], [7.476, 5.105, 11.91], [7.04, 7.308, 15.306], [4.912, 5.038, 11.798], [5.485, 0.726, 14.889], [7.706, 3.735, 13.715], [4.359, 8.032, 18.199], [5.844, 0.881, 17.209], [4.005, 6.664, 15.924], [0.916, 7.249, 13.377]]}, "structure_after_r2SCAN": {"cell_angstrom": [10.5, 10.5, 28.0], "elements": "O Si O Si O O Si Si O Si O Si O O O O Si O O O O Si Si O O O Si O O O O O Si O O O O Si O O O O Si O O Si Si Si O O O Si O O Si O O O O O O Si Si O O O O O Si Si Si Si O Hf O O Hf O O O Hf Hf O O O Hf O Hf O Hf O O Hf O O O O Hf O O O O O Hf Hf O O Hf Hf O O Hf Hf O Hf O O Hf O O O O O O O O Hf O Hf O Hf O O O O O O Hf O O O Hf Hf Hf O Ba O Y Y O O O Ba", "tags": "001110000111110001010111100110010101011101101011111100110110000000000011112222222112121111212222121111112121222222222121111222211122121211112111111111111", "positions_angstrom": [[10.264, 2.8, 5.409], [2.263, 7.018, 6.953], [5.49, 9.363, 15.965], [8.038, 2.058, 10.912], [4.05, 7.6, 10.75], [3.798, 2.827, 8.198], [10.419, 5.594, 7.449], [8.931, 3.667, 5.918], [3.517, 6.931, 5.95], [3.868, 6.311, 11.788], [4.636, 1.046, 10.067], [4.196, 2.588, 9.796], [6.239, 5.379, 17.021], [6.19, 9.497, 10.807], [2.628, 7.058, 8.534], [5.298, 7.05, 7.774], [6.586, 6.3, 8.366], [6.94, 3.011, 11.621], [7.691, 7.498, 8.431], [9.086, 6.871, 10.713], [1.378, 5.684, 6.77], [9.769, 0.146, 12.288], [7.045, 9.235, 12.156], [9.153, 2.724, 9.962], [0.292, 0.198, 11.0], [4.754, 1.205, 6.257], [3.985, 2.627, 6.594], [8.877, 1.523, 12.215], [0.099, 10.315, 13.607], [5.816, 10.239, 8.228], [1.142, 0.468, 6.039], [3.682, 6.742, 13.316], [9.658, 3.0, 8.479], [4.592, 2.492, 13.501], [2.437, 2.69, 6.046], [1.977, 1.974, 13.536], [10.167, 6.987, 8.225], [8.198, 6.576, 12.047], [5.454, 3.567, 9.82], [6.533, 9.967, 13.453], [7.506, 3.908, 5.132], [1.401, 8.394, 10.502], [5.964, 0.186, 9.755], [3.308, 9.922, 7.349], [7.33, 1.035, 9.913], [5.055, 7.336, 6.187], [0.444, 9.575, 9.862], [9.06, 7.576, 9.245], [6.466, 5.77, 9.842], [2.662, 4.29, 13.39], [9.447, 9.1, 9.506], [6.211, 4.533, 10.909], [1.452, 8.335, 6.445], [1.031, 9.946, 8.446], [2.566, 7.325, 10.095], [3.196, 2.834, 11.103], [5.306, 8.948, 5.963], [2.35, 6.015, 11.084], [6.971, 7.613, 12.328], [5.923, 6.235, 5.321], [10.247, 4.506, 8.631], [1.723, 9.815, 7.024], [6.281, 4.722, 5.893], [6.855, 5.044, 7.382], [4.933, 3.802, 5.965], [8.547, 2.899, 7.301], [9.44, 5.187, 6.228], [0.447, 2.175, 7.894], [0.943, 2.064, 6.324], [4.836, 10.209, 6.922], [3.198, 2.81, 12.77], [7.55, 4.694, 17.686], [0.68, 1.922, 15.808], [10.456, 6.229, 17.128], [0.668, 6.695, 22.606], [0.663, 9.137, 22.668], [9.418, 2.749, 22.245], [2.414, 6.744, 20.648], [4.164, 6.694, 22.605], [2.415, 1.497, 20.664], [2.414, 7.99, 22.237], [1.236, 3.612, 14.844], [0.644, 10.533, 18.981], [9.414, 9.469, 20.855], [7.028, 8.097, 17.934], [5.917, 2.749, 22.246], [4.399, 0.348, 19.047], [2.694, 4.321, 18.062], [0.844, 5.612, 15.498], [2.381, 1.13, 18.532], [5.912, 6.748, 20.647], [8.672, 9.467, 12.042], [0.667, 5.331, 21.13], [2.415, 4.215, 20.848], [7.666, 9.137, 22.67], [0.666, 3.893, 22.664], [7.522, 10.554, 18.999], [9.415, 7.993, 22.238], [4.011, 2.807, 18.475], [8.923, 4.929, 16.847], [3.528, 10.271, 14.52], [9.723, 3.554, 14.617], [4.146, 5.433, 18.988], [9.383, 9.771, 18.355], [4.165, 10.583, 21.146], [9.164, 0.427, 16.813], [9.418, 6.745, 20.651], [4.192, 5.252, 14.685], [7.666, 10.585, 21.148], [5.917, 4.219, 20.851], [7.667, 1.451, 22.623], [2.416, 2.746, 22.246], [0.665, 10.583, 21.146], [9.419, 4.215, 20.846], [7.669, 5.331, 21.127], [0.669, 1.45, 22.622], [4.163, 9.135, 22.666], [5.791, 2.1, 18.678], [4.167, 1.449, 22.621], [2.604, 10.572, 16.871], [1.066, 5.509, 18.528], [9.833, 8.069, 17.422], [7.512, 5.49, 19.068], [5.916, 9.473, 20.858], [7.669, 3.894, 22.66], [5.916, 1.501, 20.664], [5.915, 7.991, 22.237], [2.981, 4.102, 16.051], [5.837, 9.705, 17.942], [9.005, 6.383, 13.415], [4.165, 5.331, 21.129], [2.414, 9.47, 20.855], [7.529, 3.064, 17.823], [9.416, 1.496, 20.665], [7.523, 2.137, 15.015], [7.664, 6.696, 22.601], [6.103, 5.08, 14.404], [9.031, 2.294, 16.207], [1.645, 8.712, 15.328], [1.45, 2.8, 18.204], [4.165, 3.892, 22.662], [3.526, 8.736, 16.083], [1.644, 0.262, 14.928], [5.66, 6.689, 18.53], [7.512, 5.14, 11.834], [7.08, 7.47, 15.211], [4.914, 5.093, 11.78], [5.521, 0.836, 14.76], [7.756, 3.886, 13.682], [4.374, 8.277, 18.073], [5.844, 1.105, 17.029], [4.101, 6.805, 15.862], [0.92, 7.332, 13.346]]}, "run_times": ["melt and quench of 2 cells with the learned potential PET-MAD, 64 runs (153 atoms): 1,870 to 5,090 s each on 4 vCPUs (AMD EPYC, Intel Xeon).", "r²SCAN relaxation, 128 runs (153 atoms): 103 to 1,250 s each on 16 vCPUs (AMD EPYC, Intel Xeon).", "HSE06 single point, 4 runs (153 atoms): 381 to 768 s each on 16 vCPUs (AMD EPYC, Intel Xeon)."]}